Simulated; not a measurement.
{"formula": "MgHg2Cd2Se5", "space_group": "I-4m2", "property": "Seebeck coefficient against doping and temperature", "of": {"carriers": "electrons"}, "method": {"name": "Boltzmann equation at a constant relaxation time, on r²SCAN's bands with spin–orbit coupling and without rVV10", "program": "The DFT code and BoltzTraP2 26.3.1", "known_error": "In our tests on 18 doped crystals with gaps under 1 eV in r²SCAN, it missed 76 measured coefficients by 24 μV/K in the median, and nine in ten by under 100. Our checks add no k-points between the lines that a note describes, so a value can occasionally be off by several times what they show, above all where many bands cross near an edge, as in a supercell."}, "notes": ["The undoped values hang on the gap, and the coefficient above all on the assumption that electrons and holes have the same relaxation time. At 300 K they hold only for a perfect crystal, since a real one's defects can outnumber so few carriers.", "Each mass is that of one parabolic band with as many electrons and the same conductivity or Seebeck coefficient. Those are of the electrons alone, and count the undoped crystal's own among them.", "The values without an axis are for grains of all orientations side by side.", "While one sign of carrier conducts, the coefficient depends on how the relaxation time changes with energy, and not on its length. The second set of values has scattering in proportion to the density of states, which in doped crystals missed measurements by more, nearly always falling short, and sometimes had the wrong sign.", "The highest power factor is sought among the dopings of 10¹⁷ to 10²¹ per cm³ that give the coefficient the carriers' own sign, and leave the Fermi level within 0.5 eV of the gap.", "Doping only moves the Fermi level in the static crystal's bands, which is crude at 10²¹ per cm³. Phonon drag and polarons are left out, and whether the crystal can be so doped or so heated isn't calculated.", "The remaining notes are on the crystal's structure and ground state.", "Without spin–orbit coupling, a narrow gap in r²SCAN+rVV10 of a compound of Sb, Te, Hg or Tl can be too wide as well as too narrow."], "caution": "Some of these results are doubtful; see the notes after them.", "structure": {"cell": {"a": 4.307, "c": 30.334}, "sites": [["Mg", "2a", 0, 0, 0], ["Hg", "4e", 0, 0, 0.1987], ["Cd", "4e", 0, 0, 0.403], ["Se", "2c", 0, 0.5, 0.25], ["Se", "4f", 0, 0.5, 0.0463], ["Se", "4f", 0, 0.5, 0.6473]], "relaxed_in": "r²SCAN+rVV10", "starting_structure": "a calculated one, made by putting other elements into a structure from the Materials Project or the Crystallography Open Database and relaxing it with the learned potential PET-OMat"}, "values": {"net_doping_per_cm3": [1e+18, 1e+19, 1e+20, 1e+21], "seebeck_coefficient_microvolt_per_K": {"300 K": [-176, -59, null, null], "600 K": [-266, -114, null, null], "900 K": [-231, -158, -56, null]}, "seebeck_coefficient_with_scattering_by_density_of_states_microvolt_per_K": {"300 K": [-122, -19, null, null], "600 K": [-200, -50, null, null], "900 K": [-201, -83, 12, null]}, "seebeck_coefficient_by_axis_microvolt_per_K": {"a": {"300 K": [-176, -59, null, null], "600 K": [-265, -114, null, null], "900 K": [-218, -160, -68, null]}, "c": {"300 K": [-177, -59, null, null], "600 K": [-267, -112, null, null], "900 K": [-266, -153, -20, null]}}, "conductivity_over_relaxation_time_1e18_per_ohm_m_s": {"300 K": [0.31, 2.3, null, null], "600 K": [0.27, 2.2, null, null], "900 K": [0.45, 2.0, 11, null]}, "conductivity_over_relaxation_time_by_axis_1e18_per_ohm_m_s": {"a": {"300 K": [0.33, 2.5, null, null], "600 K": [0.29, 2.3, null, null], "900 K": [0.49, 2.1, 12, null]}, "c": {"300 K": [0.27, 2.1, null, null], "600 K": [0.24, 1.9, null, null], "900 K": [0.38, 1.7, 7.4, null]}}, "undoped_seebeck_coefficient_microvolt_per_K": {"300 K": -646, "600 K": -322, "900 K": -215}, "undoped_seebeck_coefficient_with_scattering_by_density_of_states_microvolt_per_K": {"300 K": -748, "600 K": -354, "900 K": -227}, "undoped_seebeck_coefficient_by_axis_microvolt_per_K": {"a": {"300 K": -604, "600 K": -292, "900 K": -189}, "c": {"300 K": -755, "600 K": -404, "900 K": -286}}, "undoped_conductivity_over_relaxation_time_1e18_per_ohm_m_s": {"300 K": 0.00019, "600 K": 0.046, "900 K": 0.34}, "undoped_conductivity_over_relaxation_time_by_axis_1e18_per_ohm_m_s": {"a": {"300 K": 0.00021, "600 K": 0.05, "900 K": 0.37}, "c": {"300 K": 0.00016, "600 K": 0.038, "900 K": 0.27}}, "undoped_carriers_of_each_sign_per_cm3": {"300 K": 520000000000000.0, "600 K": 1.5e+17, "900 K": 1.4e+18}, "fermi_level_above_the_conduction_band_bottom_eV": {"300 K": [0.03, 0.18, null, null], "600 K": [-0.02, 0.16, null, null], "900 K": [-0.04, 0.12, 0.5, null]}, "conductivity_mass_in_electron_masses": {"300 K": [0.09, 0.12, null, null], "600 K": [0.11, 0.13, null, null], "900 K": [0.13, 0.15, 0.27, null]}, "seebeck_mass_in_electron_masses": {"300 K": [0.078, 0.092, null, null], "600 K": [0.086, 0.097, null, null], "900 K": [0.096, 0.1, 0.14, null]}, "highest_power_factor_over_relaxation_time_1e10_W_per_m_K2_s": {"300 K": 1.0, "600 K": 2.8, "900 K": 5.0}, "doping_at_that_power_factor_per_cm3": {"300 K": 2e+18, "600 K": 7e+18, "900 K": 2e+19}, "seebeck_coefficient_at_that_power_factor_microvolt_per_K": {"300 K": -133, "600 K": -132, "900 K": -132}, "gap_of_these_bands_eV": 0.45}, "ground_state": {"method": "r²SCAN+rVV10", "program": "dft", "energy_above_hull_meV_per_atom": 19, "magnetic_order": "none"}, "notes_on_the_results": {"notes": ["The undoped crystal's own electrons and holes change the coefficient by 10 μV/K or more up to 10¹⁸ per cm³ at 900 K, and the second set's often at heavier doping and lower temperature too. Those values hang on the gap, and on giving electrons and holes the same relaxation time. r²SCAN usually makes a gap too narrow. HSE06 gives these bands a gap of 0.87 eV.", "The bands have a gap of 0.45 eV, against a gap of 0.54 eV without spin–orbit coupling.", "The sums count the calculated bands' states within 1.2 eV of the band edges, with BoltzTraP2's limit on the Fermi function's argument (fd._FD_XMAX) set to 60. For the second set, our script finds the mean squared velocity at each energy in bins of 0.005 meV, on up to eight randomly shifted k-meshes.", "BoltzTraP2 interpolated the bands from 345 k-points that symmetry leaves distinct, and misses further points near the edges by about 1 meV. The crystal's lattice planes lie up to 15.2 Å apart, so each k-point near a band edge was put on a line of 16 across the zone, at right angles to those planes. As a check, the sums were repeated with lines of half as many, and with a Fourier series that is smoother from one line to the next, each time with other random shifts. That changes the given tables of Seebeck coefficients and conductivities by 1% or less, with a coefficient's size taken as at least 86 μV/K and at most 500.", "A null Seebeck coefficient at one doping is where the Fermi level would lie over 0.5 eV beyond the gap, which wasn't calculated."]}, "run_times": {"this_property": ["r²SCAN single point, 2 runs (10 atoms): 12 s (49 k-points) and 21 s (144 k-points) on 4 vCPUs (AMD EPYC).", "r²SCAN single point with band energies, 2 runs (10 atoms, 81 k-points): 17 s (bands at 7 k-points) and 35 s (bands at 62 k-points) on 4 vCPUs (AMD EPYC).", "r²SCAN+SOC single point with band energies, 5 runs (10 atoms, 81 k-points): from 22 s (bands at 15 k-points) to 6.7 min (bands at 234 k-points) on 16 vCPUs, summing to 9.4 min.", "BoltzTraP2, band interpolation and Boltzmann transport, 3 runs (10 atoms, 14 bands): from 15 s to 25 s (both of those: 345 irreducible k-points) on 4 vCPUs (AMD EPYC), summing to 57 s.", "Together these used 2.7 vCPU-hours."]}}